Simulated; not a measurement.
{"formula": "YHIBr", "space_group": "R3m", "property": "orbital make-up of the electronic states", "method": {"name": "r²SCAN+rVV10, with Löwdin's projections of the states", "program": "our DFT code", "known_error": "In our tests on 61 crystals, our DFT code and VASP agreed within 0.05 eV on a centre and 1 point on a share nine times in ten, but another choice of orbitals often changes a share by 10 to 60% of itself, and typically moves a centre by 0.1 eV, or by 0.3 for an early metal's d and 0.7 for a metal's p."}, "notes": ["Our DFT code projects the states on free atoms' orbitals, made orthogonal by Löwdin's method, and our own script averages over energy, so counts and shares are approximate.", "A shell's centre is the mean energy of the middle 80% of its filled states, over all its element's atoms, and its marks are the means around their 10% and 90% points. Its count includes its share of the bonds, so a formally empty shell has one too.", "Energies are from the valence-band top, and states are counted down to −12 eV, or −17 for Y 4d, I 5p and Br 4p. A shell may have gaps between its marks, so its centre is a mean and needn't be a level. Weight in a distant band can pull a mark far out, and the centre too.", "The shares of the highest filled and the lowest empty state are means over any states that are degenerate with them. Those within 0.3 eV can differ, since a flatter band nearby can outweigh that state.", "The rest of the states lies in shells that aren't named, such as most elements' outer s, or in no orbital, as between the atoms. Most metals' empty p shells aren't projected on, so their neighbours' counts and shares take in part of that weight.", "The d shell of Y is wide enough to take in part of the neighbours' states, so its weight in the filled states can be too high.", "These states are calculated without spin–orbit coupling, which would split Br 4p and I 5p.", "The remaining notes are on the crystal's structure and ground state.", "The gap of a halide in r²SCAN+rVV10 is typically 25 to 35% too narrow, by our tests.", "With spin–orbit coupling a gap in r²SCAN+rVV10 is usually too narrow, so it needn't be nearer the real one than the gap without."], "structure": {"cell": {"a": 3.905, "c": 22.11}, "sites": [["Y", "3a", 0, 0, 0], ["H", "3a", 0, 0, 0.3347], ["I", "3a", 0, 0, 0.7635], ["Br", "3a", 0, 0, 0.5818]], "relaxed_in": "r²SCAN+rVV10", "starting_structure": "a calculated one from the Alexandria database"}, "values": {"filled_shells": {"Y 4d": {"electrons_per_atom": 1.9, "centre_eV": null, "lower_mark_eV": null, "upper_mark_eV": -0.7}, "H 1s": {"electrons_per_atom": 1.2, "centre_eV": -2.55, "lower_mark_eV": -4.3, "upper_mark_eV": -0.7}, "I 5p": {"electrons_per_atom": 5.2, "centre_eV": -1.7, "lower_mark_eV": -3.4, "upper_mark_eV": -0.5}, "Br 4p": {"electrons_per_atom": 5.3, "centre_eV": -2.57, "lower_mark_eV": -3.9, "upper_mark_eV": -1.5}}, "shares_within_0.3_eV_of_the_valence_band_top_percent": {"I 5p": 70, "Y 4d": 13, "H 1s": 9, "Br 4p": 7, "the rest": 1}, "shares_within_0.3_eV_of_the_conduction_band_bottom_percent": {"Y 4d": 74, "I 5p": 9, "Br 4p": 7, "H 1s": 1, "the rest": 9}, "shares_of_the_highest_filled_state_percent": {"I 5p": 55, "H 1s": 21, "Br 4p": 14, "Y 4d": 9, "the rest": 1}, "shares_of_the_lowest_empty_state_percent": {"Y 4d": 73, "I 5p": 9, "Br 4p": 7, "the rest": 11}}, "ground_state": {"method": "r²SCAN+rVV10", "program": "our DFT code", "energy_above_hull_meV_per_atom": 7, "magnetic_order": "none"}, "notes_on_the_results": {"notes": ["Part of Y 4d lies far down, among the s bands, which pull its lower mark down to −8.8 eV, and can pull its centre too, which comes out at −2.51 eV, so neither is given as a value."]}, "run_times": {"this_property": ["Our DFT code, r²SCAN+rVV10 single point with density of states (4 atoms, 8×8×8 k-mesh, 17×17×17 k-mesh for the density of states): 17 s on 16 vCPUs (Intel Xeon)."]}}